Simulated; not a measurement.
{"formula": "ZrNI", "space_group": "R-3m", "property": "spin–orbit splittings at the band edges", "method": {"name": "r²SCAN with spin–orbit coupling", "program": "dft", "known_error": "In our tests on 11 semiconductors with no atom heavier than tellurium, r²SCAN's split-off energies were typically 5% under the measured ones (in Carrier and Wei, arXiv:cond-mat/0403409), while its gaps are usually too narrow, and its spin splittings have had only one test against measurement (Sakano et al., arXiv:1205.3005)."}, "notes": ["The bands, and so the gap, were made self-consistent with spin–orbit coupling, with no atom moved.", "The crystal has an inversion, which with time reversal keeps every level twofold, so no band's spins are split.", "Coordinates of k are in the reciprocal axes of the conventional cell.", "The remaining notes are on the crystal's structure and ground state.", "A real form can lie above another if it is made at high pressure or temperature. DFT can also misrank two forms, as r²SCAN puts rutile above anatase, and hcp Co above bcc.", "With spin–orbit coupling a gap in r²SCAN+rVV10 is usually too narrow, so it needn't be nearer the real one than the gap without."], "caution": "The crystal's structure or ground state is in some doubt; see the notes after the results.", "values": {"r²SCAN_gap_without_the_coupling_eV": 0.99, "r²SCAN_gap_with_the_coupling_eV": 0.62, "valence_top_at": "zone-boundary point k = (0, 0, 1.5)", "conduction_bottom_at": "near k = (0.33, 0.33, 0.22)", "valence_spin_splitting_meV": 0, "valence_spin_splitting_coefficient_α_eV_Å": 0, "conduction_spin_splitting_meV": 0, "conduction_spin_splitting_coefficient_α_eV_Å": 0}, "structure": {"cell": {"a": 3.724, "c": 31.555}, "sites": [["Zr", "6c", 0, 0, 0.207], ["N", "6c", 0, 0, 0.1392], ["I", "6c", 0, 0, 0.3899]], "relaxed_in": "r²SCAN+rVV10", "starting_structure": "a calculated one from the Materials Project"}, "ground_state": {"method": "r²SCAN+rVV10", "program": "dft", "energy_above_hull_meV_per_atom": 13, "magnetic_order": "none"}, "notes_on_the_results": {"notes": ["Without the coupling, neither edge is a threefold level that lies clear of the other bands, so no split-off energy is given.", "The remaining notes are on the crystal's structure and ground state.", "The crystal lies 13 meV per atom above another structure of this formula, one from the Materials Project in space group Pmmn.", "At its size, the gap in r²SCAN+rVV10 is typically 20 to 40% too narrow, by our tests, and can be under half the real one."]}, "run_times": {"this_property": ["r²SCAN single point, 2 runs (6 atoms): 5 s (100 k-points) and 8 s (432 k-points) on 4 vCPUs (AMD EPYC).", "r²SCAN single point with band energies, 2 runs (6 atoms, 100 k-points): 6 s (bands at 20 k-points) and 7 s (bands at 61 k-points) on 4 vCPUs (AMD EPYC).", "r²SCAN+SOC single point with band energies (6 atoms, 100 k-points, with a search for the band edges over many further k-points): 7 s on 16 vCPUs (AMD EPYC).", "Together these used 3.6 vCPU-minutes."]}}